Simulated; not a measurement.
{"formula": "Li2Mn3SbO8", "space_group": "P-1", "property": "electric field gradients and quadrupole couplings", "method": {"name": "r²SCAN+U (U = 1.7 eV on Mn)", "program": "dft", "known_error": "In our tests on 74 crystals, none a known magnet or with a U, 83 quadrupole couplings lay typically 10% from the measured ones, but small ones can be far off, and in four salts with nearly degenerate d orbitals Fe's Mössbauer splittings were mostly 1.6 to 3 times too large."}, "notes": ["The gradients are for atoms at rest. Vzz is the tensor's principal value of largest size. A coupling is the size of eQVzz/h, for the isotope's tabulated quadrupole moment Q (Stone, IAEA, INDC(NDS)-0833, 2021). A site's number counts its element's sites in the structure's order.", "Spin–orbit coupling is left out, which can move the gradients at and beside Sb. In our tests it moved some heavy elements' by next to nothing, and Bi's in Bi₂Se₃ by over half.", "The gradients are those of the magnetic state, whose order, uneven filling of the orbitals or slight distortion can give a site a gradient or an asymmetry that the structure's symmetry forbids. Where it makes a site's atoms differ, the largest is given. An NQR line leaves out the hyperfine field of that order, which would split it.", "The remaining notes are on the crystal's structure and ground state.", "In our tests on oxides, the gap in r²SCAN with a U missed measured ones by 0.5 eV on average, and was about as often too wide as too narrow.", "r²SCAN+U can choose the wrong magnetic order, or give one to a crystal that really has none."], "caution": "Some of these results are doubtful; see the notes after them.", "values": {"sites": {"Li1": {"Vzz_1e21_V_per_m2": -0.046, "asymmetry": 0.57, "isotope": "7Li", "quadrupole_coupling_size_MHz": 0.044, "highest_NQR_line_MHz": 0.023}, "Li2": {"Vzz_1e21_V_per_m2": 0.066, "asymmetry": 0.65, "isotope": "7Li", "quadrupole_coupling_size_MHz": 0.064, "highest_NQR_line_MHz": 0.034}, "Mn1": {"Vzz_1e21_V_per_m2": -5.24, "asymmetry": 0.63, "isotope": "55Mn", "quadrupole_coupling_size_MHz": 41.8, "highest_NQR_line_MHz": 11.7}, "Mn2": {"Vzz_1e21_V_per_m2": -2.22, "asymmetry": 0.16, "isotope": "55Mn", "quadrupole_coupling_size_MHz": 17.7, "highest_NQR_line_MHz": 5.28}, "Mn3": {"Vzz_1e21_V_per_m2": 3.4, "asymmetry": 0.81, "isotope": "55Mn", "quadrupole_coupling_size_MHz": 27.1, "highest_NQR_line_MHz": 7.41}, "Mn4": {"Vzz_1e21_V_per_m2": -2.46, "asymmetry": 0.53, "isotope": "55Mn", "quadrupole_coupling_size_MHz": 19.6, "highest_NQR_line_MHz": 5.61}, "Mn5": {"Vzz_1e21_V_per_m2": -3.09, "asymmetry": 0.49, "isotope": "55Mn", "quadrupole_coupling_size_MHz": 24.7, "highest_NQR_line_MHz": 7.1}, "Sb1": {"Vzz_1e21_V_per_m2": -14.8, "asymmetry": 0.45, "Vzz_axis": "towards a neighbouring O", "isotope": "121Sb", "quadrupole_coupling_size_MHz": 195, "highest_NQR_line_MHz": 56.3}, "Sb2": {"Vzz_1e21_V_per_m2": -4.58, "asymmetry": 0.56, "Vzz_axis": "at 40° to its shortest bond (to O)", "isotope": "121Sb", "quadrupole_coupling_size_MHz": 60.1, "highest_NQR_line_MHz": 17.1}, "O1": {"Vzz_1e21_V_per_m2": -2.68, "asymmetry": 0.14, "isotope": "17O", "quadrupole_coupling_size_MHz": 1.66, "highest_NQR_line_MHz": 0.496}, "O2": {"Vzz_1e21_V_per_m2": -3.18, "asymmetry": 0.09, "isotope": "17O", "quadrupole_coupling_size_MHz": 1.97, "highest_NQR_line_MHz": 0.589}, "O3": {"Vzz_1e21_V_per_m2": 5.86, "asymmetry": 0.92, "isotope": "17O", "quadrupole_coupling_size_MHz": 3.63, "highest_NQR_line_MHz": 0.972}, "O4": {"Vzz_1e21_V_per_m2": 5.34, "asymmetry": 0.77, "isotope": "17O", "quadrupole_coupling_size_MHz": 3.3, "highest_NQR_line_MHz": 0.907}, "O5": {"Vzz_1e21_V_per_m2": 4.13, "asymmetry": 0.58, "isotope": "17O", "quadrupole_coupling_size_MHz": 2.56, "highest_NQR_line_MHz": 0.725}, "O6": {"Vzz_1e21_V_per_m2": 6.17, "asymmetry": 0.87, "isotope": "17O", "quadrupole_coupling_size_MHz": 3.82, "highest_NQR_line_MHz": 1.03}, "O7": {"Vzz_1e21_V_per_m2": 6.09, "asymmetry": 0.92, "isotope": "17O", "quadrupole_coupling_size_MHz": 3.77, "highest_NQR_line_MHz": 1.01}, "O8": {"Vzz_1e21_V_per_m2": 7.96, "asymmetry": 0.03, "isotope": "17O", "quadrupole_coupling_size_MHz": 4.92, "highest_NQR_line_MHz": 1.48}}}, "structure": {"cell": {"a": 6.059, "b": 5.927, "c": 10.351, "alpha": 88.36, "beta": 72.46, "gamma": 61.46}, "sites": [["Li", "2i", 0.3979, 0.0421, 0.6837], ["Li", "2i", 0.3954, 0.5545, 0.1866], ["Mn", "1a", 0, 0, 0], ["Mn", "1b", 0, 0, 0.5], ["Mn", "1c", 0, 0.5, 0], ["Mn", "1g", 0, 0.5, 0.5], ["Mn", "2i", -0.0021, 0.2531, 0.2478], ["Sb", "1d", 0.5, 0, 0], ["Sb", "1h", 0.5, 0.5, 0.5], ["O", "2i", 0.1875, 0.6537, 0.8859], ["O", "2i", 0.1801, 0.1701, 0.3842], ["O", "2i", 0.2605, 0.8265, 0.6316], ["O", "2i", 0.2494, 0.1059, 0.891], ["O", "2i", 0.2409, 0.3519, 0.1174], ["O", "2i", 0.2556, 0.3717, 0.6003], ["O", "2i", 0.2569, 0.6625, 0.3902], ["O", "2i", 0.2721, 0.8805, 0.1182]], "relaxed_in": "r²SCAN+U (U = 1.7 eV on Mn)", "starting_structure": "a calculated one from the Materials Project"}, "ground_state": {"method": "r²SCAN+U", "program": "dft", "energy_above_hull_meV_per_atom": 24, "magnetic_order": "ferrimagnetic", "kind_of_order_is_decided_in_this_method": false}, "notes_on_the_results": {"notes": ["By Löwdin's projections, Sb1's p orbital along the axis of Vzz holds 0.61 electrons, and the two across it 0.61 each on average; Sb2's p orbital along the axis of Vzz holds 0.63 electrons, and the two across it 0.60 each on average. These counts move charge from anions to cations, so they compare only between sites with like neighbours, and to about 0.03 electron. In our tests an imbalance of under 0.2 electron followed the gradient poorly.", "Where the asymmetry is near 1, Vzz's sign and axis say little.", "The remaining notes are on the crystal's structure and ground state.", "The crystal lies 24 meV per atom above another structure of this formula, one from the Materials Project in space group P31c.", "The magnetic order is undecided, since the lowest states are too close to rank with confidence.", "The electrons with a U may settle in several states, and this is the lowest that a search found in this cell."]}, "run_times": {"this_property": ["r²SCAN+U single point with electric field gradients (28 atoms, 126 k-points, spin-polarised): 30 s on 16 vCPUs (AMD EPYC).", "r²SCAN+U single point (28 atoms, 126 k-points, spin-polarised): 95 s on 16 vCPUs (Intel Xeon).", "Together these used 33 vCPU-minutes."]}}